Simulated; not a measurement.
{"formula": "YCuO2", "space_group": "P6_3/mmc", "property": "point defect", "of": {"defect": "interstitial Cu"}, "method": {"name": "DD-RSH-CAM supercell at one k-point, with the atoms held where r²SCAN left them after a search in PBEsol, and corrected for its size", "program": "VASP 6.6.1, with our DFT code for the band gap and the permittivities, and pydefect 0.10.1 for the correction", "known_error": "This sort of defect wasn't checked systematically, but donors' levels deeper than 0.1 eV were 0.4 eV from measured ones on average, and anion vacancies' 0.2 eV."}, "notes": ["Charges from +3 to −3 were calculated, in a supercell of 72 atoms whose images lie 10.6 Å apart. There, at one mean-value k-point, away from Γ, VASP relaxed 14 defect structures with PBEsol, and then, with r²SCAN, the best at each charge that the defect held. A relaxation stops, often at its first step in the second functional, once it is predicted to gain under 4 meV more in the first or 8 meV in the second, and that gain is counted. One that runs out of steps may have up to 50 meV left. The size correction (after Kumagai and Oba) uses a static permittivity of 7.7 to 11.6 by axis.", "The study in r²SCAN has these doubts. A charge more negative than −1 would be unusual for this defect, and isn't counted. Its last electrons may be trapped on the host's atoms beside it. Whether a charge more negative than 0 is stable isn't known, since that turns on an energy that this method can't give. The hybrid ran only on its structures, so a level beside a charge of −2 isn't settled here either.", "Each charge's spin was chosen in PBEsol, at a k-point that splits degenerate levels, so a higher one may be the true one. Only its likeliest places were calculated, so a lower one may have been missed. Only the nearest neighbours are listed, so longer bonds may be left out.", "The remaining notes are on the crystal's structure and ground state.", "r²SCAN binds monovalent Cu in oxides too weakly against divalent Cu and the metal, by about 0.1 eV for each Cu atom in our test against measurement. So it makes Cu₂O unstable against CuO and Cu, though the real one is stable.", "r²SCAN puts Cu's and Ag's filled d levels too high, so such a compound's gap is typically 0.8 to 1.5 eV too narrow, and can close."], "caution": "Some of these results are doubtful; see the notes after them.", "values": {"host_band_gap_eV": 5.01, "stable_charges": [1, 0], "further_charges_may_be_stable": true, "transition_levels": [{"charges": "+1/0", "above_valence_band_eV": 3.37, "below_conduction_band_eV": 1.64}]}, "structure": {"cell": {"a": 3.533, "c": 11.329}, "sites": [["Y", "2a", 0, 0, 0], ["Cu", "2c", "1/3", "2/3", 0.25], ["O", "4f", "1/3", "2/3", 0.0904]], "relaxed_in": "r²SCAN", "starting_structure": "a calculated one from the Materials Project"}, "ground_state": {"method": "r²SCAN", "program": "our DFT code", "energy_above_hull_meV_per_atom": 20, "magnetic_order": "none"}, "notes_on_the_results": {"notes": ["VASP then ran DD-RSH-CAM on five of the defect's structures and on the perfect cell, with the atoms held. Those are the states that were stable in r²SCAN or might become so, and the hybrid hasn't tested any other charge. The valence-band top is the perfect cell's highest level, moved by r²SCAN's step from its k-point to the true top, and the gap of 5.0 eV is DD-RSH-CAM's by our DFT code. DD-RSH-CAM's share of exact exchange falls from 100% at short range to 22% at long range, which is the inverse of the crystal's electronic permittivity, and is half way between at 0.4 Å. In our tests DD-RSH-CAM gives Cu₂O its measured gap, but makes those of CuCl, CuBr and CuI 0.5 to 0.8 eV too wide.", "At a charge of −1 it was run only without spin, between two states that have spin. So a lower state there may have been missed, and the level that skips it isn't settled.", "As the Fermi level rises through the gap, the defect's charge seems to go from +1 to 0, then −2, then −3. (+1/0) lies 3.37 eV above the valence-band top and 1.64 eV below the conduction-band bottom. (0/−2) isn't settled, and came out 3.92 eV above the valence-band top and 1.09 eV below the conduction-band bottom. It takes more than one electron at once (negative U), and there the charge −1 lies 0.25 eV higher. (−2/−3) isn't settled, and came out 4.84 eV above the valence-band top and 0.17 eV below the conduction-band bottom.", "Counting from the valence-band top, the study from r²SCAN's energies, in HSE06's gap of 3.9 eV, has (+1/0) at 2.70 eV; (0/−2) at 3.00 eV; (−2/−3) at 3.74 eV. That puts (+1/0) 1.25 eV, (0/−2) 0.95 eV and (−2/−3) 0.20 eV below HSE06's conduction-band bottom. Not all of that study's levels are settled.", "At a charge of +1, it has 3 O at 2.16 to 2.19 Å and 3 Cu at 2.37 Å. At a charge of 0, with one unpaired electron and 69% of the atoms' spin on four Cu, it has 3 Cu at 2.32 Å and 4 O at 2.74 to 2.82 Å. At a charge of −2, with one unpaired electron and 60% of the atoms' spin on two Cu, it has 2 O at 2.07 to 2.40 Å and 3 Cu at 2.34 to 2.40 Å, and one Cu atom has moved 0.9 Å away from it. At a charge of −3, it has 3 Cu at 2.35 Å, 2 O at 2.35 to 2.47 Å and 3 Y at 3.22 to 3.33 Å, and one Cu atom has moved 0.9 Å away from it.", "Where Cu has a partly filled d or f shell, its levels are less sure, since its structures and spins are r²SCAN's, and a hybrid too can misplace such a shell. That near the conduction-band bottom, and at so high a charge, (−2/−3) may not lie in the gap at all, given the error of the correction for the cell's size."]}, "run_times": {"this_property": ["Our DFT code, r²SCAN DFPT permittivity and Born charges with their ground state (8 atoms, 98 k-points, further k-points of its own for the field's response): 11 s on 4 vCPUs (AMD EPYC).", "Our DFT code, RPA@r²SCAN dielectric matrix at one q-point with its ground state (8 atoms, 9 k-points, 1,099 empty bands, 150 eV screening cutoff): 12 s on 16 vCPUs (AMD EPYC).", "Our DFT code, DD-RSH-CAM single point (8 atoms, 98 k-points): 15 s on 16 vCPUs (AMD EPYC).", "Our DFT code, DD-RSH-CAM's screened stand-in single point with band energies (8 atoms, 98 k-points, bands at 2 k-points): 36 s on 16 vCPUs (AMD EPYC).", "Our DFT code, r²SCAN single point (8 atoms, 98 k-points): 5 s on 4 vCPUs (Intel Xeon 6975P-C).", "Our DFT code, HSE06 single point with band energies (8 atoms, 98 k-points, bands at 2 k-points): 18 s on 16 vCPUs (AMD EPYC).", "Our DFT code, r²SCAN single point with band energies (8 atoms, 192 k-points, bands at 4 k-points): 6 s on 4 vCPUs (AMD EPYC).", "Our DFT code, r²SCAN DFPT Γ-point phonons, permittivity and Born charges with their ground state (8 atoms, 98 k-points, further k-points of its own for the field's response): 65 s on 4 vCPUs (Intel Xeon Platinum 8259CL).", "pydefect, finite-size charge corrections, 20 runs: 2 to 4 s each on 4 vCPUs (AMD EPYC), summing to 52 s.", "Its runs, timed or not, include those on the perfect crystal, and the semilocal search for the defect's structures."]}}